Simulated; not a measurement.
{"formula": "Sr3CaHf4O12", "space_group": "Pm", "property": "orbital make-up of the electronic states", "method": {"name": "r²SCAN, with Löwdin's projections of the states", "program": "our DFT code", "known_error": "In our tests on 61 crystals, our DFT code and VASP agreed within 0.05 eV on a centre and 1 point on a share nine times in ten, but another choice of orbitals often changes a share by 10 to 60% of itself, and typically moves a centre by 0.1 eV, or by 0.3 for an early metal's d and 0.7 for a metal's p."}, "notes": ["Our DFT code projects the states on free atoms' orbitals, made orthogonal by Löwdin's method, and our own script averages over energy, so counts and shares are approximate.", "A shell's centre is the mean energy of the middle 80% of its filled states, over all its element's atoms, and its marks are the means around their 10% and 90% points. Its count includes its share of the bonds, so a formally empty shell has one too.", "What a shell has below the lowest energy that is counted, as in the 2s bands of N, O and F, is left out, so its count can be short.", "Energies are from the valence-band top, and states are counted down to −12 eV. A shell may have gaps between its marks, so its centre is a mean and needn't be a level. Weight in a distant band can pull a mark far out, and the centre too.", "The shares of the highest filled and the lowest empty state are means over any states that are degenerate with them. Those within 0.3 eV can differ, since a flatter band nearby can outweigh that state.", "The rest of the states lies in shells that aren't named, such as most elements' outer s, or in no orbital, as between the atoms. Most metals' empty p shells aren't projected on, so their neighbours' counts and shares take in part of that weight.", "The empty d shells of Sr and Ca are projected on for the shares, and not for the counts.", "The d shells of Sr and Ca are wide enough to take in part of the neighbours' states, so their weight in the filled states can be too high.", "These states are calculated without spin–orbit coupling, which would split Hf 5d.", "The remaining notes are on the crystal's structure and ground state.", "The gap in r²SCAN is typically 20 to 30% too narrow, by our tests."], "structure": {"cell": {"a": 5.718, "b": 8.121, "c": 5.782, "beta": 90.16}, "sites": [["Sr", "1a", 0, 0, 0], ["Sr", "1a", 0.4846, 0, 0.507], ["Sr", "1b", 0.4981, 0.5, 0.4436], ["Ca", "1b", 0.9856, 0.5, 0.9306], ["Hf", "2c", 0.4928, 0.2525, 0.9738], ["Hf", "2c", 0.9938, 0.2519, 0.4712], ["O", "1a", 0.5635, 0, 0.9655], ["O", "1a", 0.9202, 0, 0.4485], ["O", "1b", 0.0655, 0.5, 0.5124], ["O", "1b", 0.3994, 0.5, 0.9856], ["O", "2c", 0.2092, 0.2093, 0.757], ["O", "2c", 0.2846, 0.2158, 0.2631], ["O", "2c", 0.7085, 0.2872, 0.6882], ["O", "2c", 0.7877, 0.3009, 0.1794]], "relaxed_in": "r²SCAN", "starting_structure": "a calculated one from the Materials Project"}, "values": {"filled_shells": {"Hf 5d": {"electrons_per_atom": 1.8, "centre_eV": -2.65, "lower_mark_eV": -3.6, "upper_mark_eV": -1.3}, "O 2p": {"electrons_per_atom": 5.1, "centre_eV": -1.6, "lower_mark_eV": -3.4, "upper_mark_eV": -0.3}}, "shares_within_0.3_eV_of_the_valence_band_top_percent": {"O 2p": 95, "Sr 4d": 2, "Hf 5d": 1, "the rest": 2}, "shares_within_0.3_eV_of_the_conduction_band_bottom_percent": {"Hf 5d": 84, "Sr 4d": 9, "O 2p": 4, "Ca 3d": 3, "the rest": 1}, "shares_of_the_highest_filled_state_percent": {"O 2p": 96, "the rest": 3}, "shares_of_the_lowest_empty_state_percent": {"Hf 5d": 85, "Sr 4d": 9, "O 2p": 3, "Ca 3d": 2, "the rest": 1}}, "ground_state": {"method": "r²SCAN", "program": "our DFT code", "energy_above_hull_meV_per_atom": 8, "magnetic_order": "none"}, "run_times": {"this_property": ["Our DFT code, r²SCAN single point with density of states, 2 runs (20 atoms, 75 k-points, 700-point k-mesh for the density of states): 2.1 to 2.3 min each on 16 vCPUs (AMD EPYC).", "Of these, the runs added for the analysis of the shells (methods run: r²SCAN) used 34 vCPU-minutes.", "Of these, the runs added for the analysis of the band edges (methods run: r²SCAN) used 37 vCPU-minutes.", "A calculation may also rest on runs that weren't added for it."]}}